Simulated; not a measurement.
{"formula": "Pb2SnAs2S6", "space_group": "P-3", "property": "electric field gradients and quadrupole couplings", "method": {"name": "r²SCAN+rVV10", "program": "dft", "known_error": "In our tests on 74 crystals, 83 quadrupole couplings of various elements lay typically 10% from the measured ones, and within 25% four times in five, though small ones can be far off."}, "notes": ["The gradients are for atoms at rest. Vzz is the tensor's principal value of largest size. A coupling is the size of eQVzz/h, for the isotope's tabulated quadrupole moment Q (Stone, IAEA, INDC(NDS)-0833, 2021).", "Spin–orbit coupling is left out, which can move the gradients at and beside Pb and Sn. In our tests it moved some heavy elements' by next to nothing, and Bi's in Bi₂Se₃ by over half.", "We haven't compared a gradient at Pb with measurement, so the known error doesn't cover it.", "The remaining notes are on the crystal's structure and ground state.", "Without spin–orbit coupling, the gap in r²SCAN+rVV10 of a compound of Pb, Bi or Po can be far wider than the real one, as it is in PbTe and Bi₂Te₃.", "With spin–orbit coupling a gap in r²SCAN+rVV10 is usually too narrow, so it needn't be nearer the real one than the gap without."], "values": {"sites": {"Pb": {"Vzz_1e21_V_per_m2": -0.93, "asymmetry": 0.0}, "Sn": {"Vzz_1e21_V_per_m2": -0.75, "asymmetry": 0.0}, "As": {"Vzz_1e21_V_per_m2": -18.6, "asymmetry": 0.0, "Vzz_axis": "along c", "isotope": "75As", "quadrupole_coupling_size_MHz": 140, "highest_NQR_line_MHz": 70.1}, "S": {"Vzz_1e21_V_per_m2": 13.8, "asymmetry": 0.45, "isotope": "33S", "quadrupole_coupling_size_MHz": 23.1, "highest_NQR_line_MHz": 11.9}}}, "structure": {"cell": {"a": 6.931, "c": 6.757}, "sites": [["Pb", "2d", "1/3", "2/3", 0.3862], ["Sn", "1a", 0, 0, 0], ["As", "2d", "1/3", "2/3", 0.8959], ["S", "6g", 0.0957, 0.3548, 0.729]], "relaxed_in": "r²SCAN+rVV10", "starting_structure": "a calculated one from the Alexandria database"}, "ground_state": {"method": "r²SCAN+rVV10", "program": "dft", "energy_above_hull_meV_per_atom": 78, "magnetic_order": "none"}, "notes_on_the_results": {"notes": ["By Löwdin's projections, As's p orbital along the axis of Vzz holds 1.14 electrons, and the two across it 0.83 each on average. These counts move charge from anions to cations, so they compare only between sites with like neighbours, and to about 0.03 electron. In our tests such counts followed large changes of a gradient, but not always those of about 10%."]}, "run_times": {"this_property": ["r²SCAN+rVV10 single point with electric field gradients (11 atoms, 150 k-points): 22 s on 4 vCPUs (Intel Xeon).", "r²SCAN+rVV10 single point (11 atoms, 150 k-points): 29 s on 4 vCPUs (Intel Xeon).", "Together these used 3.4 vCPU-minutes."]}}